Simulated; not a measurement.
{"formula": "CuSO4", "space_group": "Pnma", "property": "dielectric response", "method": {"name": "r²SCAN finite displacements for the vibrations and the Born charges, by forces and Berry phases, and HSE06 perturbation theory for the electronic permittivity, at 0 K, in its magnetic order", "program": "dft", "known_error": "In our tests of this method on magnetic insulators in which HSE06 gave a value, most of them with a U, the electronic permittivity was typically 5% from the measured one (12 crystals, whose mean errors reached 10%), and the static one typically 7% (15, many measured at room temperature, whose mean errors reached 21%)."}, "notes": ["Perturbation theory here doesn't take r²SCAN with spin, so the electronic permittivity is HSE06's, on the same structure.", "The indices and the reflectance, at normal incidence, hold well below the gap and above the vibrations, and the polarisability is by Clausius and Mossotti's relation. A single permittivity is a mean over directions, and the single index and the reflectance follow from the mean electronic permittivity. The principal indices are listed lowest first, and the birefringence is their spread.", "Tensors have x along a and y in the plane of a and b, and a Born tensor is that of the atom at its site's listed position, with a row for each direction of the field. An element's sites are numbered in the structure's order.", "The listed frequencies are harmonic, at Γ and transverse, with each degenerate set given once. Stability away from Γ wasn't calculated.", "The remaining notes are on the crystal's structure and ground state.", "r²SCAN can choose the wrong magnetic order, or give one to a crystal that really has none."], "caution": "Some of these results are doubtful; see the notes after them.", "structure": {"cell": {"a": 8.386, "b": 6.665, "c": 4.877}, "sites": [["Cu", "4a", 0, 0, 0], ["S", "4c", 0.1837, 0.25, 0.4471], ["O", "4c", 0.1305, 0.25, 0.7305], ["O", "4c", 0.3661, 0.25, 0.4333], ["O", "8d", 0.1334, 0.0652, 0.3059]], "relaxed_in": "r²SCAN", "starting_structure": "a measured one from the Crystallography Open Database"}, "values": {"static_permittivity": 7.23, "electronic_permittivity": 3.0, "ionic_permittivity": 4.23, "refractive_index": 1.73, "principal_refractive_indices": [1.719, 1.737, 1.74], "birefringence": 0.022, "reflectance_below_the_gap": 0.072, "electronic_polarisability_Å3_per_formula_unit": 6.51, "static_permittivity_tensor": [[7.86, 0, 0], [0, 7.16, 0], [0, 0, 6.68]], "electronic_permittivity_tensor": [[3.03, 0, 0], [0, 3.02, 0], [0, 0, 2.95]], "born_charges_e": [{"site": "Cu", "mean": 2.32, "tensor": [[2.22, -0.19, 0.33], [-0.04, 2.45, 0.47], [-0.04, 0.06, 2.28]]}, {"site": "S", "mean": 4.15, "tensor": [[4.64, 0, -0.18], [0, 3.8, 0], [0.76, 0, 4.03]]}, {"site": "O1", "mean": -1.56, "tensor": [[-1.23, 0, 0.67], [0, -1.17, 0], [0.54, 0, -2.28]]}, {"site": "O2", "mean": -1.72, "tensor": [[-2.99, 0, 0.09], [0, -1.36, 0], [-0.59, 0, -0.82]]}, {"site": "O3", "mean": -1.59, "tensor": [[-1.32, -0.67, -0.57], [-0.55, -1.86, -0.77], [-0.6, -0.87, -1.6]]}], "infrared_active_frequencies_cm-1": [79, 80, 124, 140, 156, 161, 184, 191, 223, 230, 237, 257, 323, 337, 384, 484, 490, 491, 560, 561, 594, 597, 678, 897, 909, 1046, 1047, 1106, 1180, 1194], "permittivity_that_each_adds": [0.1, 0.4, 0.22, 0.59, 0.51, 0.03, 0.08, 0.32, 0.18, 0.24, 0.01, 0.08, 0.17, 0.14, 0.11, 0.01, 0.01, 0.02, 0.02, 0.03, 0.04, 0.01, 0.09, 0.28, 0.02, 0.04, 0.11, 0.18, 0.17, 0.0], "other_optical_frequencies_cm-1": [74, 112, 112, 127, 131, 145, 164, 181, 188, 190, 195, 200, 224, 231, 262, 280, 340, 353, 449, 464, 478, 480, 489, 553, 566, 582, 591, 668, 672, 697, 880, 945, 1035, 1117, 1124, 1143, 1164, 1165, 1184], "highest_polar_longitudinal_frequency_cm-1": 1294}, "measured": ["Measured: highest zone-centre phonon 1195 cm⁻¹ (powder, Raman).", "Measured: refractive index 1.733 (chalcocyanite, at 589 nm).", "Measured: refractive index 1.733 (at 589 nm, 298 K).", "Measured: static permittivity 10.3 (293 K, anhydrous).", "Measured: static permittivity 10.3 (298 K, at 60 MHz)."], "ground_state": {"method": "r²SCAN", "program": "dft", "energy_above_hull_meV_per_atom": 0, "magnetic_order": "antiferromagnetic"}, "notes_on_the_results": {"notes": ["Of the 4.23 that the ions add to the mean permittivity, 0.59 comes from the vibration at 140 cm⁻¹ (kinetic energy 58% Cu and 36% O), 0.51 from that at 156 cm⁻¹ (79% Cu and 18% O) and 0.40 from that at 80 cm⁻¹ (91% Cu). The polar vibrations' mean frequency, weighted by what each adds and taken over inverse squares, is 163 cm⁻¹. That leaves out those under 80 cm⁻¹, which together add only 0.10.", "The lowest optical vibration's kinetic energy is 95% Cu, and the highest one's 55% O and 44% S.", "Where the gap without exact exchange is narrow or closed, as it is here, HSE06's electronic permittivity can be far off.", "The structure's symmetry forbids piezoelectricity.", "For comparison, the crystal was relaxed again and calculated wholly in PBEsol, with a U of 7 eV on Cu. Its volume there is the same. That gives a mean electronic permittivity of 3.76 and a static one of 8.65, with the lowest vibration at 62 cm⁻¹. That relaxation, and any run in PBEsol with phonons or Berry phases, count in this record's times, but not in its values.", "The remaining notes are on the crystal's structure and ground state.", "Without a U, the gap in r²SCAN of a compound with moments on an open d shell can be several times too narrow."]}, "run_times": {"this_property": ["r²SCAN finite-difference Γ-point phonons with their ground state (24 atoms, 90 k-points, spin-polarised): 26 min on 16 vCPUs (AMD EPYC).", "r²SCAN single point with Berry-phase polarisation, 22 runs (24 atoms, 240 k-points, spin-polarised): 2.4 to 9.5 min each on 16 vCPUs, summing to 1.8 h.", "HSE06 single point (24 atoms, 36 k-points, spin-polarised): 61 s on 16 vCPUs (AMD EPYC).", "HSE06 DFPT permittivity and Born charges with their ground state (24 atoms, 36 k-points, spin-polarised): 27 min on 32 vCPUs (AMD EPYC).", "PBEsol+U single point, 4 runs (24 atoms, spin-polarised): from 11 s (24 k-points, light settings) to 23 s (36 k-points) on 4 vCPUs (AMD EPYC), summing to 65 s.", "PBEsol+U single point (24 atoms, 144 k-points, spin-polarised): 16 s on 16 vCPUs (AMD EPYC).", "PBEsol+U search for the lowest filling of the orbitals, 2 runs (24 atoms, 12 k-points, spin-polarised, light settings): 14 to 36 s each on 4 vCPUs (AMD EPYC).", "PBEsol+U relaxation (24 atoms, 36 k-points, spin-polarised, 7 steps): 15 s on 16 vCPUs (AMD EPYC).", "PBEsol+U single point with band energies, 3 runs (24 atoms, 144 k-points, spin-polarised): from 21 s (bands at 10 k-points) to 24 s (bands at 37 k-points) on 16 vCPUs (AMD EPYC), summing to 69 s.", "PBEsol+U DFPT Γ-point phonons, permittivity and Born charges with their ground state (24 atoms, 60 k-points, 240-point k-mesh for the field's response in a reduced basis, spin-polarised): 44 min on 16 vCPUs (AMD EPYC).", "Together these used 62 vCPU-hours."]}}